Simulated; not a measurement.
{"formula": "HgBeTe2", "space_group": "Cm", "property": "electronic permittivity and Born charges", "method": {"name": "HSE06 perturbation theory, with the ions held, on the structure from r²SCAN+rVV10", "program": "dft", "known_error": "In our tests of HSE06 on 19 crystals without moments, the electronic permittivity was typically 2% from the measured one, and at worst 35% too low."}, "notes": ["The indices and the reflectance, at normal incidence, hold well below the gap and above the vibrations, and the polarisability is by Clausius and Mossotti's relation. A single permittivity is a mean over directions, and the single index and the reflectance follow from the mean electronic permittivity. The principal indices are listed lowest first, and the birefringence is their spread.", "Tensors have x along a and y in the plane of a and b, and a Born tensor is that of the atom at its site's listed position, with a row for each direction of the field. An element's sites are numbered in the structure's order.", "The structure's stability wasn't tested in HSE06.", "The values leave out spin–orbit coupling.", "The remaining notes are on the crystal's structure and ground state.", "Without spin–orbit coupling, a narrow gap in r²SCAN+rVV10 of a compound of Sb, Te, Hg or Tl can be too wide as well as too narrow.", "With spin–orbit coupling a gap in r²SCAN+rVV10 is usually too narrow, so it needn't be nearer the real one than the gap without."], "caution": "Some of these results are doubtful; see the notes after them.", "structure": {"cell": {"a": 14.12, "b": 4.239, "c": 7.535, "beta": 98.85}, "sites": [["Hg", "2a", 0, 0, 0], ["Hg", "2a", 0.2409, 0, 0.722], ["Be", "2a", 0.4896, 0, 0.47], ["Be", "2a", 0.7483, 0, 0.2392], ["Te", "2a", 0.2015, 0, 0.0754], ["Te", "2a", 0.4415, 0, 0.7651], ["Te", "2a", 0.6643, 0, 0.5006], ["Te", "2a", 0.9237, 0, 0.3214]], "relaxed_in": "r²SCAN+rVV10", "starting_structure": "a calculated one from the Alexandria database"}, "values": {"electronic_permittivity": 8.83, "refractive_index": 2.97, "principal_refractive_indices": [2.917, 2.946, 3.049], "birefringence": 0.133, "reflectance_below_the_gap": 0.246, "electronic_polarisability_Å3_per_formula_unit": 19.2, "electronic_permittivity_tensor": [[8.53, 0, -0.13], [0, 8.68, 0], [-0.13, 0, 9.28]], "born_charges_e": [{"site": "Hg1", "mean": 2.6, "tensor": [[2.52, 0, 0.23], [0, 2.54, 0], [-0.19, 0, 2.73]]}, {"site": "Hg2", "mean": 2.61, "tensor": [[2.56, 0, -0.24], [0, 2.54, 0], [0.26, 0, 2.73]]}, {"site": "Be1", "mean": 1.58, "tensor": [[1.65, 0, -0.35], [0, 1.48, 0], [0.03, 0, 1.62]]}, {"site": "Be2", "mean": 1.58, "tensor": [[1.55, 0, 0.24], [0, 1.76, 0], [-0.26, 0, 1.41]]}, {"site": "Te1", "mean": -2.01, "tensor": [[-1.9, 0, 0.01], [0, -2.12, 0], [-0.16, 0, -2.0]]}, {"site": "Te2", "mean": -2.27, "tensor": [[-2.08, 0, 0.07], [0, -2.09, 0], [0.25, 0, -2.65]]}, {"site": "Te3", "mean": -2.18, "tensor": [[-2.29, 0, 0.13], [0, -2.12, 0], [0.03, 0, -2.12]]}, {"site": "Te4", "mean": -1.91, "tensor": [[-2.02, 0, -0.08], [0, -1.99, 0], [0.05, 0, -1.72]]}]}, "ground_state": {"method": "r²SCAN+rVV10", "program": "dft", "energy_above_hull_meV_per_atom": 35, "magnetic_order": "none"}, "notes_on_the_results": {"notes": ["Those differ slightly, which adds to the error of any difference between the runs, and can by itself fail a check.", "The field's first k-mesh was too coarse, so HSE06's response is from a finer one.", "Where the gap without exact exchange is narrow or closed, as it is here, HSE06's electronic permittivity can be far off."]}, "run_times": {"this_property": ["HSE06 single point (8 atoms, 36 k-points): 39 s on 16 vCPUs (Intel Xeon).", "HSE06 DFPT permittivity and Born charges with their ground state (8 atoms, 36 k-points): 8.2 min on 16 vCPUs (AMD EPYC).", "r²SCAN DFPT permittivity and Born charges with their ground state (8 atoms, 36 k-points): 56 s on 16 vCPUs (Intel Xeon).", "r²SCAN DFPT permittivity and Born charges with their ground state (8 atoms, 108 k-points, 288-point k-mesh for the density and further k-points of its own for the field's response): 2.4 min on 16 vCPUs (Intel Xeon).", "HSE06 DFPT permittivity and Born charges with their ground state (8 atoms, 128 k-points, further k-points of its own for the field's response): 36 min on 32 vCPUs (Intel Xeon).", "Together these used 23 vCPU-hours."]}}